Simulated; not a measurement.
{"formula": "La6PdSe5", "space_group": "C2/m", "property": "Bader charges", "method": {"name": "r²SCAN+rVV10, with Bader's analysis of the density", "program": "our DFT code", "known_error": "In our tests on over 100 crystals, our DFT code's and VASP's mean charges of an element differed by 0.01 e in the median, and by about 0.3 e at most, in perchlorates, where our DFT code's match a calculation with all the electrons."}, "notes": ["A Bader charge is not an oxidation state: in a salt it's usually smaller, and in an alloy it also counts how the atoms share the space.", "Our own script averages the atoms' charges, and gives any maximum of the density on a bond between two like atoms of a non-metal or metalloid to those atoms.", "Electrons between the atoms, as in an electride, count as an atom's unless the density has a maximum there."], "structure": {"cell": {"a": 7.467, "b": 12.89, "c": 7.452, "beta": 109.54}, "sites": [["La", "4i", 0.2473, 0, 0.7499], ["La", "8j", 0.2464, 0.1651, 0.2464], ["Pd", "2a", 0, 0, 0], ["Se", "2d", 0, 0.5, 0.5], ["Se", "4g", 0, 0.3341, 0], ["Se", "4h", 0, 0.1703, 0.5]], "relaxed_in": "r²SCAN+rVV10", "starting_structure": "a calculated one from the Alexandria database"}, "values": {"mean_charges_e": {"La": 1.55, "Pd": -1.82, "Se": -1.49}, "mean_basin_volumes_Å3": {"La": 23.4, "Pd": 34.5, "Se": 32.6}}, "ground_state": {"method": "r²SCAN+rVV10", "program": "our DFT code", "energy_above_hull_meV_per_atom": 20, "magnetic_order": "none"}, "run_times": {"this_property": ["Our DFT code, r²SCAN+rVV10 single point with Bader charges (12 atoms, 256 k-points): 27 s on 16 vCPUs (AMD EPYC)."]}}